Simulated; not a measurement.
{"formula": "HoPt2", "space_group": "Fd-3m", "property": "relaxed structure and ground state", "method": {"name": "PBE", "program": "VASP 6.6.1", "in_general": "The crystal is relaxed with density functional theory in VASP, a plane-wave PAW code, using PBE, a GGA functional, with spin. DFT starts from a learned potential's guess (PET-MAD or PET-OMat) where that lies near the starting structure, and from the starting structure too where the guess goes far. A few collinear magnetic orders are tried wherever a moment survives, and the relaxation keeps the starting symmetry unless such an order lowers it. All this is at 0 K, for perfectly ordered crystals, without zero-point energy, spin–orbit coupling, a Hubbard U or long-range dispersion forces. VASP gives the energies, forces and stresses, and our own optimiser moves the atoms and the cell, with the stress corrected for the finite cutoff.", "caveats": ["Holding 4f in the core can leave false steps in formation energy against La and Lu, which keep it in the valence. We haven't measured them in PBE. A frozen 4f shell overstates the lanthanides' contraction. In our r²SCAN tests against measured cells, insulators' volumes were typically 2% too large with Pr or Nd and 1 to 2% too small with Dy to Tm, against 0.5% too large with Y, La or Lu.", "Our PAW files hold the 4f electrons of Ho in the core, as those of a trivalent ion, so its 4f moments and levels are left out unless a method treats that shell by name."]}, "notes": ["Ho is calculated as trivalent, with its 4f electrons held in the core, so their moment and levels are left out.", "Holding 4f in the core can leave false steps in formation energy against La and Lu, which keep it in the valence. We haven't measured them in PBE. A frozen 4f shell overstates the lanthanides' contraction. In our r²SCAN tests against measured cells, insulators' volumes were typically 2% too large with Pr or Nd and 1 to 2% too small with Dy to Tm, against 0.5% too large with Y, La or Lu."], "structure": {"origin_choice": 2, "cell": {"a": 7.671}, "sites": [["Ho", "8a", 0.125, 0.125, 0.125], ["Pt", "16d", 0.5, 0.5, 0.5]], "relaxed_in": "PBE", "starting_structure": "a measured one from the Crystallography Open Database", "before_relaxation": {"space_group": "Fd-3m", "origin_choice": 2, "cell": {"a": 7.586}, "sites": [["Ho", "8a", 0.125, 0.125, 0.125], ["Pt", "16d", 0.5, 0.5, 0.5]]}}, "values": {"volume_Å3_per_atom": 18.81, "density_g_per_cm3": 16.33, "formation_energy_eV_per_atom": -1.107, "band_gap_eV": 0.0, "magnetic_order_without_4f_moments": "none"}, "measured": ["Measured at an unlisted temperature: a = 7.586 Å (Transactions of the Metallurgical Society of AIME 236, 1509, 1966; COD 1537883). The relaxed volume is 3.4% larger."], "notes_on_the_results": {"notes": ["Relaxed HoPt₂: space group Fd-3m, 6 atoms in the primitive cell, 18.81 Å³ per atom, 16.33 g/cm³", "Neighbours: Ho has 12 Pt at 3.18 Å and 4 Ho at 3.32 Å. Pt has 6 Pt at 2.71 Å and 6 Ho at 3.18 Å [icosahedron].", "Formation energy: −1.107 eV per atom, from hcp Ho (space group P6_3/mmc) and fcc Pt (space group Fm-3m).", "Magnetism: no moments. No lower state came from starting with parallel spins. Ho's 4f moment is left out, since its 4f electrons are held in the core.", "Band gap (PBE): none, so it is a metal. The density of states at the Fermi level, averaged over about 0.1 eV, is 0.56 per eV per atom."]}, "run_times": {"this_calculation": ["The learned potential PET-OMat, first guess at the structure, which DFT may not use (6 atoms): 7 s on 4 vCPUs (AMD EPYC).", "VASP, PBE single point, 4 runs (6 atoms): from 17 s (6×6×6 k-mesh, light settings) to 27 s (6×6×6 k-mesh, spin-polarised, light settings) on 16 vCPUs, summing to 84 s.", "The learned potential PET-OMat, finite-difference Hessian to precondition DFT's relaxation (6 atoms): 6 s on 4 vCPUs (AMD EPYC).", "VASP, PBE relaxation (6 atoms, 6×6×6 k-mesh, 2 steps): 27 s on 16 vCPUs (AMD EPYC).", "VASP, PBE single point with band energies (6 atoms, 432 k-points, bands at 45 k-points): 34 s on 16 vCPUs (AMD EPYC).", "Together these used 40 vCPU-minutes."]}}